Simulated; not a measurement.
{"formula": "ScH2", "space_group": "Fm-3m", "property": "relaxed structure and formation energy", "method": {"name": "r²SCAN", "program": "dft", "known_error": "On compounds other than oxides and halides in our tests, it missed measured formation enthalpies by 0.06 eV per atom and volumes by 1.6% on average. Its competing phases and elements may have used any of our builds. Put on one zero, their energies agreed within 0.13 meV per atom in nine of ten, but about one magnetic run in fifty ended in another state."}, "notes": ["A learned potential took the relaxation's first steps, and DFT finished it. No distortion of lower symmetry was looked for, except any that an order of spins or orbitals brings, so the crystal may be unstable against one.", "The hull is built from a list of measured and predicted phases of these elements, in the same method. Most of those were relaxed by a learned potential and then loosely by DFT, which in a few left the potential's cell as it was.", "In our tests the cohesive energies of 22 transition metals missed by 0.4 eV per atom on average, and a compound carries its elements' errors in proportion.", "The states at the Fermi level are averaged over about 0.1 eV.", "The formation energy leaves out zero-point energy, which matters with so much hydrogen.", "The formation energy is relative to hcp Sc (ferromagnetic in r²SCAN, unlike the real metal; the moments lower that metal by about 40 meV per Sc atom) and H₂ molecules.", "Our list of phases has no other structure of this formula, so none was compared."], "values": {"formation_energy_eV_per_atom": -0.749, "energy_above_hull_meV_per_atom": 0, "cohesive_energy_eV_per_atom": 3.65, "band_gap_eV": 0.0, "states_at_fermi_level_per_eV_per_atom": 0.22, "unenhanced_sommerfeld_coefficient_mJ_per_K2_per_mol_of_atoms": 0.53, "density_g_per_cm3": 2.89, "volume_Å3_per_atom": 9.0, "magnetic_order": "none", "dimensions_of_bonding": 3, "is_polar": false, "nearest_neighbours_Å": {"Sc–H": 2.06}, "neighbours": {"Sc": "8 H at 2.06 Å and 12 Sc at 3.37 Å [ScH₈ cube]", "H": "4 Sc at 2.06 Å"}, "lowest_mixture_of_other_formulas": [{"formula": "Sc10H21", "space_group": "P-1", "share_of_atoms": 0.961, "formation_energy_eV_per_atom": -0.727, "structure_is_by_analogy": true}, {"formula": "Sc3H2", "space_group": "P6_3/mmc", "share_of_atoms": 0.039, "formation_energy_eV_per_atom": -0.441, "structure_is_by_analogy": true}], "energy_above_that_mixture_meV_per_atom": -33}, "measured": ["Measured at an unlisted temperature: a = 4.783 Å (Wyckoff, Crystal Structures, volume 1, 1963; COD 9009038). The relaxed volume is 1.2% smaller.", "The measured enthalpy of formation is −0.693 eV per atom, taken here to be of the form with space group Fm-3m (quoted by Er et al., Physical Review B, 2009).", "A measured enthalpy of formation is usually for about 298 K, and from the elements in their standard states. It includes zero-point motion and the heat that the compound and its elements take up from 0 K, which a calculated formation energy leaves out.", "Measured: density 2.851 g/cm³ (CaF2 type, 298 K).", "Measured: formation enthalpy -200 kJ/mol, or -0.691 eV/atom.", "Measured: formation enthalpy -48 kcal/mol (from dissociation pressures).", "Measured: formation enthalpy -200.4 kJ/mol (CaF2 type, 298 K).", "Measured: volume 9.12 Å³/atom (diffraction)."], "structure": {"cell": {"a": 4.763}, "sites": [["Sc", "4a", 0, 0, 0], ["H", "8c", 0.25, 0.25, 0.25]], "relaxed_in": "r²SCAN", "before_relaxation": {"source": "a measured one from the Crystallography Open Database", "space_group": "Fm-3m", "cell": {"a": 4.783}, "sites": [["Sc", "4a", 0, 0, 0], ["H", "8c", 0.25, 0.25, 0.25]]}}, "notes_on_the_results": {"notes": ["Through its 8 H, Sc shares edges with 12 Sc.", "The relaxed crystal is itself among the listed phases, one from the Materials Project, and the Materials Project or the COD lists a sample in its space group.", "No lower state came from starting with parallel spins."]}, "run_times": {"relaxation_and_ground_state": ["r²SCAN single point, 4 runs (3 atoms): from 2 s (11×11×11 k-mesh, spin-polarised, light settings) to 4 s (7×7×7 k-mesh, spin-polarised) on 4 vCPUs (AMD EPYC), summing to 10 s.", "r²SCAN relaxation, 2 runs (3 atoms, 5 steps): 3 s (11×11×11 k-mesh) and 5 s (20×20×20 k-mesh) on 4 vCPUs (AMD EPYC).", "r²SCAN single point with band energies (3 atoms, 12×12×12 k-mesh, bands at 256 k-points): 3 s on 4 vCPUs (AMD EPYC).", "Together these used 84 vCPU-seconds."]}}